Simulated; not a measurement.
{"formula": "Hf2TiNi4Ge4", "space_group": "Immm", "property": "electric field gradients and quadrupole couplings", "method": {"name": "r²SCAN", "program": "our DFT code", "known_error": "In our tests on 74 crystals, 83 quadrupole couplings of various elements lay typically 10% from the measured ones, and within 25% four times in five, though small ones can be far off."}, "notes": ["The gradients are for atoms at rest. Vzz is the tensor's principal value of largest size. A coupling is the size of eQVzz/h, for the isotope's tabulated quadrupole moment Q (Stone, IAEA, INDC(NDS)-0833, 2021). A site's number counts its element's sites in the structure's order.", "Spin–orbit coupling is left out, which can move the gradients at and beside Hf. In our tests it moved some heavy elements' by next to nothing, and Bi's in Bi₂Se₃ by over half.", "The gradient at Ni is less sure than the known error says. In our repeats of gradients over 0.3 × 10²¹ V/m² that passed our other checks, our DFT code's and VASP's sizes differed by over a quarter at 17 of 48 sites of Ni and 12 of 44 of Ir, against 4% of all others."], "caution": "Some of these results are doubtful; see the notes after them.", "values": {"sites": {"Hf": {"Vzz_1e21_V_per_m2": -10.6, "asymmetry": 0.79, "isotope": "177Hf", "quadrupole_coupling_size_MHz": 866, "highest_NQR_line_MHz": 173}, "Ti": {"Vzz_1e21_V_per_m2": -1.03, "asymmetry": 0.65, "Vzz_axis": "along c (towards a neighbouring Ge)", "isotope": "49Ti", "quadrupole_coupling_size_MHz": 6.17, "highest_NQR_line_MHz": 1.26}, "Ni": {"Vzz_1e21_V_per_m2": 1.43, "asymmetry": 0.89, "isotope": "61Ni", "quadrupole_coupling_size_MHz": 5.6, "highest_NQR_line_MHz": 3.14}, "Ge1": {"Vzz_1e21_V_per_m2": 9.13, "asymmetry": 0.49, "isotope": "73Ge", "quadrupole_coupling_size_MHz": 43.3, "highest_NQR_line_MHz": 7.07}, "Ge2": {"Vzz_1e21_V_per_m2": -5.76, "asymmetry": 0.29, "isotope": "73Ge", "quadrupole_coupling_size_MHz": 27.3, "highest_NQR_line_MHz": 4.51}}}, "structure": {"cell": {"a": 3.88, "b": 6.411, "c": 12.73}, "sites": [["Hf", "4i", 0, 0, 0.3721], ["Ti", "2b", 0, 0.5, 0.5], ["Ni", "8l", 0, 0.2013, 0.1785], ["Ge", "4g", 0, 0.2933, 0], ["Ge", "4j", 0.5, 0, 0.2087]], "relaxed_in": "r²SCAN", "starting_structure": "a calculated one from the Open Quantum Materials Database"}, "ground_state": {"method": "r²SCAN", "program": "our DFT code", "energy_above_hull_meV_per_atom": 36, "magnetic_order": "none"}, "notes_on_the_results": {"notes": ["At Hf, Ni, Ge1 and Ge2, a coarser mesh of k-points may change the gradient by up to a quarter, or by 0.04 × 10²¹ V/m² where it is small.", "Where the asymmetry is near 1, Vzz's sign and axis say little."]}, "run_times": {"this_property": ["Our DFT code, r²SCAN single point with electric field gradients, 2 runs (11 atoms): 13 s (648 k-points) and 26 s (1,280 k-points) on 16 vCPUs."]}}